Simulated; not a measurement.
{"formula": "VFe2Rh5", "space_group": "Pbam", "property": "Bader charges", "method": {"name": "r²SCAN, with Bader's analysis of the density", "program": "our DFT code", "known_error": "In our tests on over 100 crystals, our DFT code's and VASP's mean charges of an element differed by 0.01 e in the median, and by about 0.3 e at most, in perchlorates, where our DFT code's match a calculation with all the electrons."}, "notes": ["Sites are numbered by element in the order of the structure's list, and are given only where an element's atoms differ by 0.05 e or more.", "A Bader charge is not an oxidation state: in a salt it's usually smaller, and in an alloy it also counts how the atoms share the space.", "Our own script averages the atoms' charges, and gives any maximum of the density on a bond between two like atoms of a non-metal or metalloid to those atoms.", "Electrons between the atoms, as in an electride, count as an atom's unless the density has a maximum there.", "The remaining notes are on the crystal's structure and ground state.", "r²SCAN puts the magnetic metals Cr, Fe and Co too low in energy beside many of their compounds, so one that has been made can seem unstable, most of all where that element is among its competing phases.", "r²SCAN can give a metal moments that are too large, or that the real one lacks, and can choose the wrong order."], "caution": "The crystal's structure or ground state is in some doubt; see the notes after the results.", "values": {"mean_charges_e": {"V": 1.27, "Fe": 0.72, "Rh": -0.54}, "charges_of_unlike_sites_e": {"Rh1": -0.54, "Rh2": -0.46, "Rh3": -0.62}, "mean_basin_volumes_Å3": {"V": 8.8, "Fe": 10.2, "Rh": 15.9}}, "structure": {"cell": {"a": 5.258, "b": 10.204, "c": 4.055}, "sites": [["V", "2a", 0, 0, 0], ["Fe", "4h", 0.1687, 0.3613, 0.5], ["Rh", "2c", 0, 0.5, 0], ["Rh", "4g", 0.1017, 0.7681, 0], ["Rh", "4h", 0.1832, 0.1078, 0.5]], "relaxed_in": "r²SCAN", "starting_structure": "a calculated one from the Alexandria database"}, "ground_state": {"method": "r²SCAN", "program": "our DFT code", "energy_above_hull_meV_per_atom": 90, "magnetic_order": "ferrimagnetic"}, "notes_on_the_results": {"notes": ["The remaining notes are on the crystal's structure and ground state.", "The crystal's relaxation moved far from the starting structure.", "The ground state leaves out spin–orbit coupling, which is strong on Rh, and can change or remove the moments, and with them the order and any gap."]}, "run_times": {"this_property": ["Our DFT code, r²SCAN single point with Bader charges (16 atoms, 400 k-points, spin-polarised): 2.3 min on 16 vCPUs (Intel Xeon)."]}}